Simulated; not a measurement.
{"step": "Cu(acac)* → Cu(CH3C(O)CHC(CH2)O)* + H*", "abbreviations": {"acac": "acetylacetonate, C5H7O2"}, "face": "Cu(111)", "about": "Part of a network of reactions for the thermal atomic layer deposition of Cu on itself. The slab was cut from the crystal at rev-vdW-DF2's lattice (a = 3.608 Å), and is 6.2 Å thick, with its lowest 50% of atoms held. In rev-vdW-DF2's tests of this slab with Cl, CO and an adatom, a finer k-mesh than the energies' moved an energy of adsorption by up to 0.02 eV (1.4%), a wider cell (where the site was the same) by 0.03 eV (2.2%), and more held layers by 0.04 eV (3.0%), where the percentages are of those energies' mean size.", "method": "Plane-wave PAW DFT in our DFT code. rev-vdW-DF2 made the structures and vibrations, from starts that learned potentials proposed, and r²SCAN+rVV10, optB88-vdW and RPBE are single points on those structures. optB88-vdW is close kin to rev-vdW-DF2, so their agreement shows little, and RPBE has no dispersion, so it binds large fragments too weakly. A star marks what is adsorbed. Each fragment is alone in its cell on a clean face, where a film that grows is crowded and rough. Energies are electronic, with no zero-point energy unless they say so. The slab is Cu64, with its lowest 32 atoms held, in a cell of 0.90 nm² by 25 Å, with a dipole correction. Its k-mesh is 2×2 shifted for structures and 4×4 shifted for energies, which are extrapolated from a Gaussian smearing of 0.2 eV. Each energy had a search for lower electronic states. rev-vdW-DF2's also tested for a magnet, and the other methods have spin only where it found one. Wavenumbers are with the slab held still, so by the reduced mass the stretch of a bond to one of its atoms is too low, by up to about half where that atom is much the lighter. Reactants and products are each at their lowest found, and apart, from runs that aren't among those timed here. Atoms count as bonded within 1.22 times the sum of their covalent radii plus 0.1 Å, and hollows of different stacking aren't told apart.", "search": "The learned potential PET-MAD began 18 scans and 40 guesses with the bonds half made, and refined the lowest, which it also tried at 24 other places. Another learned potential climbed from 32 copies of the lowest tops. DFT tried 2 of the lowest paths, and a lower one may exist. Moves between sites and conformers are taken to be faster than the step. One calculator jumped between all these structures, which is the likely cause of any warning on its trajectory's energy.", "known_errors": ["Against 15 barriers of small molecules on Ru, Rh, Ir and NiAl, derived from measurements (three are those of functionals that match molecular beams, one of them RPBE), the mean absolute error was 0.41 eV (46% of the mean size) in rev-vdW-DF2, 0.50 (55%) in r²SCAN+rVV10, 0.35 (39%) in optB88-vdW and 0.16 (18%) in RPBE. On average rev-vdW-DF2 put the 7 from the gas 0.56 eV (77%) too low, the 5 splittings on the surface 0.29 eV (31%) too low and the 3 recombinations 0.28 eV (22%) too high. In rev-vdW-DF2, 29 differences between them of over 0.2 eV (0.87 on average) were 58% off, and 86% had the right sign. So rev-vdW-DF2 missed our pass mark (0.2 eV and 25%, with differences under 50% off and 85% right in sign). RPBE met it. Trends between faces are barely tested. No measured case had a halogen, a precursor or a large ligand, or was on Mo or a silicide.", "In all 26 whole reactions that were checked against tabulated enthalpies (of metal halides, carbonyls and RuO₄), all four methods put the way from the gaseous precursor to the film too far uphill, by a mean 1.6 to 1.9 eV a molecule (47% to 57% of the mean size). Their spread doesn't show this error, and how it's shared among the steps is unknown.", "A random 162 steps were searched again on PET-MAD alone, about three times as hard and from another seed. In rev-vdW-DF2 its top was over 0.1 eV lower (about 14% of a typical barrier) in 24, and that much higher in 11. Only 10 of the lower ones were converged saddles that lead to the products, and those were at most 0.5 eV lower.", "As a test of the program alone, VASP made r²SCAN+rVV10 single points on the same structures for 1099 steps of smaller fragments without spin. Its barriers differed from our DFT code's by a mean 0.004 eV (0.6% of their mean size), and by at most 0.03."], "outcome": "The top is a saddle that was converged on DFT's forces, with a negative curvature along its mode. DFT relaxations from its two sides gave the structures before and after it. Those could stop at 0.05 eV/Å, so either may be a shelf and no true minimum.", "top_above_the_reactants_eV": {"rev-vdW-DF2": 1.29, "r²SCAN+rVV10": 1.12, "optB88-vdW": 1.38, "RPBE": 2.04, "range": "0.92 eV, 63% of their mean size (0.26 eV without RPBE)"}, "reaction_energy_eV": {"rev-vdW-DF2": 0.59, "r²SCAN+rVV10": 0.3, "optB88-vdW": 0.66, "RPBE": 1.35, "range": "1.05 eV, 145% of their mean size (0.36 eV without RPBE)", "signs": "agree"}, "rates": {"about": "By transition-state theory, at kT/h over the highest in free energy of the top and the two sides, with no tunnelling, diffusion or count of equivalent paths. Where two fragments meet, a constant is per site, and is to be multiplied by both coverages. The adsorbate's atoms vibrate harmonically on a rigid slab, with imaginary modes and those under 50 cm⁻¹ raised to that, which understates the entropy of what is loosely bound.", "°C": [200, 300, 400], "forward": {"rev-vdW-DF2_zero_point_change_to_the_top_eV": -0.21, "rev-vdW-DF2_prefactor_over_the_top_at_300_°C_per_s": "6.6e+11", "log10_rate_constant_per_s": {"rev-vdW-DF2": [0.2, 2.3, 3.8], "r²SCAN+rVV10": [2.1, 3.8, 5.1], "optB88-vdW": [-0.7, 1.5, 3.1], "RPBE": [-7.7, -4.3, -1.8], "range": [9.8, 8.1, 6.9], "range_without_RPBE": [2.8, 2.3, 2.0]}}, "backward": {"rev-vdW-DF2_zero_point_change_to_the_top_eV": -0.05, "rev-vdW-DF2_prefactor_over_the_top_at_300_°C_per_s": "1.7e+13", "log10_rate_constant_per_s": {"rev-vdW-DF2": [6.3, 7.6, 8.5], "r²SCAN+rVV10": [5.1, 6.5, 7.6], "optB88-vdW": [6.1, 7.4, 8.3], "RPBE": [6.4, 7.6, 8.5], "range": [1.3, 1.1, 0.9], "range_without_RPBE": [1.2, 1.1, 0.9]}}}, "in_rev-vdW-DF2": {"apart": {"Cu(acac)*": "Cu to 3 Cu; O to 1 Cu", "Cu(CH3C(O)CHC(CH2)O)*": "Cu to 3 Cu; C to 1 Cu (×2); O to 1 Cu", "H*": "H to 3 Cu"}, "along_the_path": {"before": {"eV_against_the_top_on_the_structures_mesh": -1.14, "parting_C11–H12_Å": 1.1, "bonded": "Cu to 3 Cu; C to 1 Cu"}, "top": {"eV_against_the_top_on_the_structures_mesh": 0.0, "parting_C11–H12_Å": 1.7, "bonded": "Cu to 3 Cu; C to 1 Cu (×2); H to 1 Cu; O to 1 Cu"}, "after": {"eV_against_the_top_on_the_structures_mesh": -0.59, "parting_C11–H12_Å": 3.38, "bonded": "Cu to 3 Cu; C to 1 Cu; H to 3 Cu; O to 1 Cu"}}, "at_the_top": {"bonds_to_the_slab_Å": {"Cu1–Cu(s)": [2.34, 2.39, 2.72], "C8–Cu(s)": [2.22], "C11–Cu(s)": [2.31], "H12–Cu(s)": [1.64], "O15–Cu(s)": [2.18]}, "own_bonds_Å": {"C2–C6": 1.51, "Cu1–O7": 1.97, "C6–O7": 1.27, "C6–C8": 1.44, "C8–C10": 1.45, "C10–C11": 1.45, "Cu1–O15": 2.14, "C10–O15": 1.3}, "bader_charge_e": -0.48, "bader_charges_e": {"Cu1": 0.45, "C2": 0.0, "C6": 0.82, "O7": -1.13, "C8": -0.16, "C10": 0.71, "C11": -0.14, "O15": -1.13}, "work_function_eV": {"clean": 5.02, "with_it": 4.43}, "d_band_centre_of_the_bonded_atoms_when_clean_eV": -2.44, "largest_move_of_a_slab_atom_Å": 0.16, "wavenumbers_cm-1": "978i 43 71 78 89 111 120 141 167 189 209 218 234 272 382 401 409 530 554 635 673 751 815 898 933 950 988 997 1009 1153 1213 1328 1338 1371 1392 1410 1416 1426 1489 2939 3004 3015 3033 3040 3098", "structure_Å": "Cu1 0.00 0.00 1.85; C2 3.85 0.53 3.48; H3 3.80 0.65 4.57; H4 4.12 -0.51 3.27; H5 4.63 1.20 3.09; C6 2.49 0.84 2.89; O7 1.62 -0.08 2.97; C8 2.28 2.16 2.36; H9 3.10 2.85 2.56; C10 0.97 2.78 2.32; C11 0.86 4.23 2.40; H12 0.02 4.96 1.11; H13 1.76 4.80 2.67; H14 -0.05 4.57 2.90; O15 -0.13 2.10 2.22; Cu(s) -1.48 -0.13 -0.03; Cu(s) -0.22 2.01 0.04; Cu(s) 1.21 -0.13 -0.15; Cu(s) 2.49 2.08 0.15; Cu(s) 1.16 4.34 0.11"}}, "run_times": ["a search for a fragment's poses with the learned potential PET-MAD (79 atoms): 973 s on 16 vCPUs (AMD EPYC).", "a search for a step's saddles with the learned potential PET-MAD (79 atoms): 492 s on 16 vCPUs (AMD EPYC).", "rev-vdW-DF2 search for a saddle and its ends in our DFT code, with the learned potential PET-MAD choosing the steps (79 atoms): 752 s on 16 vCPUs (AMD EPYC).", "rev-vdW-DF2 relaxation of a slab in our DFT code (64 atoms): 33 s on 16 vCPUs (AMD EPYC).", "rev-vdW-DF2 single point on a slab in our DFT code, with a search for lower electronic states, 3 runs (64 to 79 atoms): 22 to 346 s each on 16 vCPUs (AMD EPYC).", "r²SCAN+rVV10 single point on a slab in our DFT code, with a search for lower electronic states, 2 runs (64 to 79 atoms): 210 to 412 s each on 16 vCPUs (AMD EPYC, Intel Xeon).", "optB88-vdW single point on a slab in our DFT code, with a search for lower electronic states, 2 runs (64 to 79 atoms): 70 to 73 s each on 16 vCPUs (AMD EPYC, Intel Xeon).", "RPBE single point on a slab in our DFT code, with a search for lower electronic states, 2 runs (64 to 79 atoms): 50 to 55 s each on 16 vCPUs (AMD EPYC).", "searches for saddles and their ends with a learned potential, and not DFT (79 atoms): 14 s on one shared H100.", "rev-vdW-DF2 force constants of an adsorbate by finite differences in our DFT code, 3 runs (79 atoms): 448 to 993 s each on 16 vCPUs (AMD EPYC, Intel Xeon)."]}